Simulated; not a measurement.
{"formula": "Li5Ca9(BO3)7F2", "space_group": "P1", "property": "Bader charges", "method": {"name": "r²SCAN, with Bader's analysis of the density", "program": "our DFT code", "known_error": "In our tests on over 100 crystals, our DFT code's and VASP's mean charges of an element differed by 0.01 e in the median, and by about 0.3 e at most, in perchlorates, where our DFT code's match a calculation with all the electrons."}, "notes": ["A Bader charge is not an oxidation state: in a salt it's usually smaller, and in an alloy it also counts how the atoms share the space.", "Our own script averages the atoms' charges, and gives any maximum of the density on a bond between two like atoms of a non-metal or metalloid to those atoms.", "The remaining notes are on the crystal's structure and ground state.", "The gap in r²SCAN is typically 20 to 30% too narrow, by our tests."], "caution": "The crystal's structure or ground state is in some doubt; see the notes after the results.", "values": {"mean_charges_e": {"Li": 0.9, "Ca": 1.62, "B": 2.4, "O": -1.62, "F": -0.89}, "mean_basin_volumes_Å3": {"Li": 3.1, "Ca": 11.8, "B": 1.6, "O": 16.4, "F": 15.7}}, "structure": {"cell": {"a": 3.545, "b": 12.838, "c": 12.892, "alpha": 60.12, "beta": 88.17, "gamma": 87.96}, "sites": [["Li", "1a", 0, 0, 0], ["Li", "1a", 0.0281, 0.4481, 0.8853], ["Li", "1a", 0.0721, 0.6761, 0.4764], ["Li", "1a", 0.5233, 0.1156, 0.5116], ["Li", "1a", 0.9917, 0.5174, 0.161], ["Ca", "1a", 0.0175, 0.8594, 0.7197], ["Ca", "1a", 0.0532, 0.0941, 0.3313], ["Ca", "1a", 0.4678, 0.5204, 0.3678], ["Ca", "1a", 0.497, 0.7972, 0.9961], ["Ca", "1a", 0.4982, 0.2297, 0.8465], ["Ca", "1a", 0.524, 0.3548, 0.1005], ["Ca", "1a", 0.5417, 0.62, 0.6965], ["Ca", "1a", 0.6018, 0.8839, 0.27], ["Ca", "1a", 0.9971, 0.2518, 0.5878], ["B", "1a", 0.0166, 0.6124, 0.9268], ["B", "1a", 0.0234, 0.7279, 0.2137], ["B", "1a", 0.0411, 0.1377, 0.0949], ["B", "1a", 0.5003, 0.0283, 0.8014], ["B", "1a", 0.5097, 0.3177, 0.3359], ["B", "1a", 0.5574, 0.8501, 0.5031], ["B", "1a", 1.0077, 0.4484, 0.6232], ["O", "1a", 0.0121, 0.4942, 0.0187], ["O", "1a", 0.0123, 0.7074, 0.9477], ["O", "1a", -0.0027, 0.3314, 0.7157], ["O", "1a", 0.0252, 0.6331, 0.8106], ["O", "1a", 0.041, 0.2295, 0.1221], ["O", "1a", 0.0634, 0.5414, 0.6439], ["O", "1a", 0.0928, 0.0208, 0.1887], ["O", "1a", 0.1577, 0.7377, 0.3075], ["O", "1a", 0.4979, 0.011, 0.9162], ["O", "1a", 0.4913, 0.4306, 0.2372], ["O", "1a", 0.5006, 0.9281, 0.7877], ["O", "1a", 0.5027, 0.1428, 0.7056], ["O", "1a", 0.5033, 0.3031, 0.4497], ["O", "1a", 0.5296, 0.8312, 0.6178], ["O", "1a", 0.5344, 0.2175, 0.3231], ["O", "1a", 0.5649, 0.963, 0.4043], ["O", "1a", 0.5781, 0.7524, 0.4851], ["O", "1a", 0.9543, 0.8293, 0.1056], ["O", "1a", 0.9597, 0.6161, 0.2296], ["O", "1a", 0.9655, 0.47, 0.5069], ["O", "1a", 0.9878, 0.1605, 0.9812], ["F", "1a", 0.0246, 0.0719, 0.5425], ["F", "1a", 0.5305, 0.4078, 0.8845]], "relaxed_in": "r²SCAN", "starting_structure": "a measured one from the Crystallography Open Database"}, "ground_state": {"method": "r²SCAN", "program": "our DFT code", "energy_above_hull_meV_per_atom": 5, "magnetic_order": "none"}, "notes_on_the_results": {"notes": ["The remaining notes are on the crystal's structure and ground state.", "The crystal's relaxation moved far from the starting structure."]}, "run_times": {"this_property": ["Our DFT code, r²SCAN single point with Bader charges (44 atoms, 99 k-points): 55 s on 16 vCPUs (AMD EPYC)."]}}